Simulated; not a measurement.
{"formula": "AgAu2Al2", "space_group": "P-1", "property": "Mössbauer parameters", "of": {"nucleus": "197Au"}, "method": {"name": "r²SCAN", "program": "dft", "known_error": "Those of linear gold(I) were 11 to 38% too small, and those of square-planar gold(III) up to 1.9 mm/s off, most of all where the measured one is near zero."}, "notes": ["Spin–orbit coupling is left out, which can move the gradients at and beside Au. In our tests it moved some heavy elements' by next to nothing, and Bi's in Bi₂Se₃ by over half.", "The line was fitted to shifts from −1.47 to +2.45 mm/s, so one outside that range may be further off."], "values": {"sites": {"Au1": {"isomer_shift_mm_per_s": null, "quadrupole_splitting_mm_per_s": 1.58, "Vzz_1e21_V_per_m2": 14.0, "asymmetry": 0.63, "Vzz_axis": "at 74° to its shortest bond (to Al)"}, "Au2": {"isomer_shift_mm_per_s": null, "quadrupole_splitting_mm_per_s": 1.44, "Vzz_1e21_V_per_m2": 13.2, "asymmetry": 0.39, "Vzz_axis": "at 50° to its shortest bond (to Al)"}}}, "structure": {"cell": {"a": 5, "b": 5.04, "c": 7.148, "alpha": 78.62, "beta": 75.91, "gamma": 78.5}, "sites": [["Ag", "2i", 0.1231, 0.2398, 0.1999], ["Au", "2i", 0.1181, 0.2566, 0.6127], ["Au", "2i", 0.4662, 0.4256, 0.8228], ["Al", "2i", 0.2931, 0.9308, 0.9112], ["Al", "2i", 0.3345, 0.7766, 0.5089]], "relaxed_in": "r²SCAN", "starting_structure": "a calculated one from the Alexandria database"}, "ground_state": {"method": "r²SCAN", "program": "dft", "energy_above_hull_meV_per_atom": 84, "magnetic_order": "none"}, "notes_on_the_results": {"notes": ["The parameters are for atoms at rest. Velocities are for the γ ray of 77.3 keV. The splitting has the sign of eQVzz, for the ground level's tabulated quadrupole moment Q of +547 mb (Stone, IAEA, INDC(NDS)-0833, 2021). A site's number counts its element's sites in the structure's order.", "At Au1 the isomer shift comes out as +2.94 mm/s.", "At Au2 the isomer shift comes out as +2.63 mm/s.", "By Löwdin's projections in the DFT code, Au1's d orbitals hold 9.63 electrons, and dxy + dx²−y² − (dxz + dyz)/2 − dz² is −0.04, with z along the axis of Vzz; Au2's d orbitals hold 9.63 electrons, and dxy + dx²−y² − (dxz + dyz)/2 − dz² is −0.08, with z along the axis of Vzz. These counts move charge from anions to cations, so they compare only between sites with like neighbours, and to about 0.03 electron. A positive imbalance makes Vzz more positive, but uneven p orbitals, which aren't counted, often outweigh it.", "The isomer shift is against a source in Pt, from the density at the nucleus by a straight line that is fitted to the measured shifts of 12 sites. It misses those by nearly a fifth of their range, so the shift isn't given as a value."]}, "run_times": {"this_property": ["r²SCAN single point with electric field gradients (10 atoms, 2,448 k-points): 2.7 min on 16 vCPUs (Intel Xeon).", "r²SCAN single point with electric field gradients on a coarser k-mesh as a check (10 atoms, 1,183 k-points): 51 s on 16 vCPUs (Intel Xeon).", "r²SCAN single point (10 atoms, 576 k-points): 24 s on 16 vCPUs (AMD EPYC).", "Together these used 63 vCPU-minutes."]}}